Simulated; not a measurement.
{"property": "adsorption energy", "adsorbate": "MeOH", "adsorbate_name": "methanol", "adsorbate_formula": "CH4O", "surface": "bare WC(0001), ending in W", "series": ["Adsorption of water and the alcohols, ROH, on bare WC(0001), ending in W, changing the group R", "Adsorption of MeOH on the bare close-packed faces of TiN, TaN and WC, changing the compound"], "definition": "The energy of the slab with one adsorbate, less those of the relaxed clean slab and the free adsorbate, so that a negative one means binding. It has no zero-point, thermal or spin–orbit term.", "method": "Plane-wave PAW DFT, with a dipole correction and Gaussian smearing of 0.2 eV, extrapolated to none. r²SCAN+rVV10 relaxed the slabs at a cutoff of 570 eV with a shifted 2×2 mesh, and their energies are single points with a Γ-centred 3×3 mesh. rev-vdW-DF2, vdW-DF2 and RPBE each relaxed the lowest structure and its references again, with no search of its own (so a looser form may be lower in it) and with the slab scaled to its own lattice, at 510 eV (570 for vdW-DF2). The free adsorbate is in a box, at Γ with 0.01 eV of smearing. The DFT code's cutoffs are the middle of a smooth edge, and its single points have its search for lower electronic states. The slab's runs have no spin.", "slab": "The slab was cut from the bulk crystal, with 7 atomic layers, and W outermost on both sides. The lowest 3 are held at the bulk's places. Its cell has 48 W and 36 C, and one adsorbate on one side, which is 1.14 per nm².", "search": "The learned potential PET-MAD with D3 and another learned potential proposed poses from 208 starts and 48 further moves. DFT took a few steps in 10 trials, and went on to relax 4. The search was for the whole molecule, and didn't look for its reactions, whose products may lie much lower. Starts were put in contact, so a barrier may lie between the gas and a structure here.", "known_errors": "Against 5 measured energies of small molecules on RuO₂, IrO₂ and TiN, r²SCAN+rVV10 failed our check. It missed them by 0.47 eV on average (41% of their mean), mostly binding too strongly. The other methods' errors in the energies were 31% in rev-vdW-DF2, 17% in vdW-DF2 and 36% in RPBE. Against the RPA on its own structures, on Cu, Ru, Mo and TiN, r²SCAN+rVV10 bound molecules more strongly by 0.42 eV on average (44%, in 38 cases), and atoms and radicals by 0.45 eV (12%, in 17). rev-vdW-DF2 did so by 21% and 13%. In 70 random cases, two searches that were at least as thorough as this one differed by over 0.05 eV in five (by up to 1.2 eV, or about 50%), and in a sixth only one of them found a minimum with the molecule whole. So a lower structure is missed in a few per cent or more. In 25 cases, 1.3 to 2 times the area moved the energy by 0.02 eV on average (1%), and 0.19 at most. On ten metallic faces two more held layers moved CO's and O's energies by 0.06 eV on average (2%), and by 0.13 at most.", "adsorption_energy_eV": {"r²SCAN+rVV10": -1.01, "rev-vdW-DF2": -0.91, "vdW-DF2": -0.71, "RPBE": -0.34}, "agreement": "The 4 functionals agree on the sign. They span 0.67 eV, or 66% of r²SCAN+rVV10's value.", "log10_of_the_desorption_rate_per_s": {"about": "Only an estimate, which takes the binding energy for the barrier. Its prefactor of 1e15 per second is assumed, and could be off by two or three powers of ten. Each 0.1 eV of error in the energy is about another, and r²SCAN+rVV10 mostly binds too strongly, so the true rate is probably higher, and may lie outside the range. A reaction may come first.", "150 °C": {"r²SCAN+rVV10": 3, "range_over_the_functionals": [3, 11]}, "300 °C": {"r²SCAN+rVV10": 6, "range_over_the_functionals": [6, 12]}}, "in_r²SCAN+rVV10": {"geometry": {"about": "A bond here is a distance within 0.4 Å of the sum of two covalent radii, or 0.3 Å with H.", "binding": "Its O is bonded to 1 W of the surface.", "bonds_to_the_surface": {"adsorbate O (which had bonds to 1 C and 1 H) to surface W (which had 3 C among its neighbours)": {"ang": [2.26], "bond_index_ICOBI": [0.31]}}, "height_of_its_lowest_O_over_the_outermost_W_ang": 2.32, "its_most_changed_bonds_free_and_adsorbed_ang": {"C–O": [[1.42, 1.442]], "O–H": [[0.96, 0.968]], "C–H": [[1.095, 1.09], [1.095, 1.094], [1.088, 1.088]]}, "angles_free_and_adsorbed_deg": {"at its bonded O": [[108.1], [110.0]]}, "largest_move_in_the_slab_but_for_H_ang": {"W": 0.07}, "shortest_distance_to_its_periodic_images_ang": 7.73}, "parts_of_the_energy_eV": {"straining_the_slab": 0.06, "straining_the_adsorbate": 0.02, "joining_the_two_in_those_shapes": -1.09}, "rVV10's_term_within_the_whole_eV": -0.24, "bader_charges_e": {"net_on_the_adsorbate's_atoms": -0.02, "at_its_closest_bonds_before_and_after": {"adsorbate O (which had bonds to 1 C and 1 H)": [-1.11, -1.18], "surface W (which had 3 C among its neighbours)": [0.72, 0.96]}}, "dipole_of_the_free_adsorbate_debye": 1.6, "work_function_clean_and_covered_eV": [5.17, 4.2], "d_band_centre_of_the_clean_site_from_the_fermi_level_eV": {"W": 0.42}, "vibrations": {"about": "Harmonic and unscaled. The slab is fixed. Modes against the surface are rough, and those under 100 cm⁻¹ aren't listed.", "free_per_cm": [3829, 3113, 3035, 2982, 1507, 1494, 1472, 1373, 1172, 1082, 1041, 301], "adsorbed_per_cm": [3679, 3129, 3090, 2997, 1481, 1468, 1444, 1324, 1159, 1064, 985, 467, 297, 217, 197, 110], "change_of_zero_point_energy_on_adsorption_eV": 0.05}, "structure": {"about": "In Å, from the slab's nearest atom, with z along the outward normal.", "cell_ang": [[10.071, 0.0, 0.0], [-5.035, 8.721, 0.0], [0.0, 0.0, 25.0]], "adsorbate": ["C 0.45 -0.93 3.14", "O -0.04 0.10 2.26", "H 0.28 -0.61 4.17", "H -0.06 -1.87 2.94", "H 1.51 -1.03 2.94", "H -0.96 0.30 2.45"], "nearest_atoms_of_the_slab": ["W 0.00 0.00 0.00", "W -0.01 -2.92 -0.07", "W -2.53 1.47 -0.07", "W 2.52 -1.45 -0.07", "W -2.53 -1.46 -0.07", "W -0.01 2.92 -0.07", "W 2.52 1.46 -0.07", "C -0.84 1.44 -1.41", "C 1.66 0.00 -1.41", "C -0.84 -1.44 -1.41"]}}, "as_the_other_functionals_relaxed_it": {"rev-vdW-DF2": {"lattice_longer_by_percent": 0.3, "bond_from_its_O_to_W_ang": 2.27}, "vdW-DF2": {"lattice_longer_by_percent": 2.4, "bond_from_its_O_to_W_ang": 2.36}, "RPBE": {"lattice_longer_by_percent": 0.9, "bond_from_its_O_to_W_ang": 2.37}}, "orbital_levels_from_the_vacuum_eV": {"about": "An empty level within 1.2 eV of the vacuum is left out.", "r²SCAN+rVV10": {"free_adsorbate": {"highest_filled": -6.6}}}, "runs_below": "They are those on the slab with its adsorbate, and any that ran out of memory. The references' had like inputs, and are left out with their warnings. The first steps were stopped after six on purpose, which the DFT code can call a failure.", "run_times": ["relaxations with a learned potential, and not DFT (90 atoms): 21 s on one shared H100.", "search for poses with the learned potential PET-MAD-S 1.6.0 and D3 (90 atoms): 876 s on 16 vCPUs (Intel Xeon).", "r²SCAN+rVV10 first steps from several poses in the DFT code, 3 runs (90 atoms): 226 to 638 s each on 8 vCPUs (AMD EPYC, Intel Xeon).", "r²SCAN+rVV10 relaxation, 4 runs (90 atoms): 71 to 493 s each on 8 vCPUs (Intel Xeon).", "r²SCAN+rVV10 forces at displaced structures, for vibrations, in the DFT code (90 atoms): 4,281 s on 8 vCPUs (Intel Xeon).", "r²SCAN+rVV10 single point (90 atoms): 1,273 s on 8 vCPUs (Intel Xeon).", "rev-vdW-DF2 relaxation (90 atoms): 73 s on 8 vCPUs (AMD EPYC).", "rev-vdW-DF2 single point (90 atoms): 69 s on 8 vCPUs (AMD EPYC).", "vdW-DF2 relaxation (90 atoms): 193 s on 8 vCPUs (AMD EPYC).", "vdW-DF2 single point (90 atoms): 84 s on 8 vCPUs (AMD EPYC).", "RPBE relaxation (90 atoms): 90 s on 8 vCPUs (AMD EPYC).", "RPBE single point (90 atoms): 62 s on 8 vCPUs (AMD EPYC)."]}